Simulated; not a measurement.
{"material": "Pnma Co₂Si(001) on Pmmn Cu₃Sn(100)", "family": "joints between two conductors", "design": {"substrate": "Cu3Sn", "film": "Co2Si", "fit": 1}, "method": "One abrupt interface between two stoichiometric slabs in vacuum, at 0 K, with the film strained to the substrate. Indices are on the axes of each space group's standard setting. Each crystal was relaxed beforehand in r²SCAN+rVV10 in VASP. The learned potential PET-MAD ranked its faces and endings, and with D3 chose the arrangement, and but for magnetic metals and some other magnets set the film's thinning and inner displacements and each slab's far face, which DFT holds as they are. r²SCAN+rVV10 in our DFT code (PAW, 480 eV, dipole correction) relaxed up to 6 Å on each side of the interface, and the same atoms of each slab alone, for up to three pairs of endings. The values are those of the pair with the highest work of separation less the cost of its two cuts, which is the potential's less what the bare slabs gain in DFT.", "check_against_measurements": {"summary": "The works were compared with published values for 30 pairs. The 6 pairs of solid elements, whose values rest on estimated surface energies, were 0.27 J/m² off (root mean square), but the 24 of a metal on a carbide, nitride or boride, mostly measured as liquid drops and then raised by 28% (the median by which the solid metals' calculated surface energies exceed their liquids' measured surface tensions), were 1.3 J/m² too high on average, and their differences hardly beat predicting none (1.15 against 1.26 J/m²). The work functions of 41 faces, nearly all of elements, were 0.31 eV off, and 0.11 eV too low on average. Works between other compounds, and the distance, are unchecked. About a fifth of the library was added after this comparison: most of its magnets, ordered alloys and semimetals, every crystal of over 24 atoms, and those with Pr, Nd or a noble gas.", "properties": {"work of separation": {"bar": "missed, with an error in a change of 1.18 J/m², against a bar of 0.45 and 1.44 for predicting no change", "least_change_taken_as_resolved": "1.45 J/m²"}, "contact potential": {"bar": "missed, with an error in a change of 0.41 eV, against a bar of 0.30 and 0.82 for predicting no change", "least_change_taken_as_resolved": "0.45 eV"}}}, "warnings": ["Co₂Si is taken to have no magnetic order, and so has no spin here, whether or not r²SCAN would give it a moment.", "Nothing tests how far the two crystals would react in time, or whether this interface could be grown. Other faces, endings or oxygen contents can give very different values."], "substrate": {"formula": "Cu3Sn", "space_group": "Pmmn", "lattice_lengths_A": [4.282, 5.459, 4.757], "face": "(100)", "cells_in_the_ending": 1, "outer_planes_before_relaxing": "Cu₃Sn, Cu₃Sn at 2.1 Å", "on_the_relaxed_bare_face": "each element's outermost atom lies at a depth of 0.0 Å for Sn and 0.3 Å for Cu", "bare_work_function_eV": 4.75}, "film": {"formula": "Co2Si", "space_group": "Pnma", "lattice_lengths_A": [4.798, 3.659, 6.982], "face": "(001)", "cells_in_the_ending": 1, "outer_planes_before_relaxing": "CoSi, Co at 1.1 Å, Co at 1.5 Å, CoSi at 2.4 Å", "on_the_relaxed_bare_face": "each element's outermost atom lies at a depth of 0.0 Å for Co and 0.2 Å for Si", "note": "The lattice lengths are the unstrained crystal's, and the bare levels the strained film's.", "bare_work_function_eV": 4.77}, "fit": "3 cells of Co₂Si(001) on 2 of Cu₃Sn(100), with [100] along [001], in 51.9 Å² and 120 atoms; the film is strained by −0.5% and −0.9% in the plane and +0.7% along its normal", "values": {"work_of_separation_J_per_m2": 2.98, "shortest_distance_across_A": 2.38, "contact_potential_eV": 0.01}, "standard_errors": {}, "definitions": {"work_of_separation_J_per_m2": "The energy to part the interface into two relaxed slabs, with the film still strained.", "shortest_distance_across_A": "The shortest distance between an atom of the substrate and one of the film.", "contact_potential_eV": "The film's work function less the substrate's, on the bare faces that join."}, "search": ["the learned potential PET-MAD, with D3's dispersion, relaxed 32 placings, and has a work of separation of 3.28 J/m² for this one", "Cu₃Sn ends, before relaxing and in one cell of its face, in Cu₃Sn, Cu₃Sn at 2.1 Å", "Co₂Si ends, before relaxing and in one cell of its face, in CoSi, Co at 1.1 Å, Co at 1.5 Å, CoSi at 2.4 Å"], "other_endings": [], "bonding": "shortest distance across 2.38 Å (Co–Cu, the film's atom first); contacts within 1.17 times their covalent radii and 0.7 Å of both atoms' shortest: Co–Cu 23.1 per nm² at 2.38–2.78 Å, Si–Cu 15.4 per nm² at 2.39–2.72 Å, Co–Sn 7.7 per nm² at 2.47–2.67 Å, Si–Sn 1.9 per nm² at 2.77 Å", "structure": {"cell_A": [[4.757, 0.0, 0.0], [0.0, 10.919, 0.0], [0.0, 0.0, 40.32]], "symbols": "Cu Cu Cu Sn Cu Cu Cu Sn Cu Cu Cu Sn Cu Cu Cu Sn Cu Cu Cu Sn Cu Cu Cu Sn Cu Cu Cu Sn Cu Cu Cu Sn Cu Cu Cu Sn Cu Cu Cu Sn Cu Cu Cu Sn Cu Cu Cu Sn Co Si Co Co Si Co Co Si Co Co Si Co Co Si Co Co Si Co Co Si Co Co Si Co Co Si Co Co Si Co Co Si Co Co Si Co Co Si Co Co Si Co Co Si Co Co Si Co Co Si Co Co Si Co Co Si Co Co Si Co Co Si Co Co Si Co Co Si Co Co Si Co", "substrate_atoms": 48, "positions_from_the_learned_potential_A": [[3.82, 0.0, 7.76], [1.63, 1.41, 7.76], [1.63, 4.05, 7.76], [3.99, 2.73, 7.43], [0.87, 2.73, 9.83], [3.15, 1.42, 9.82], [3.16, 4.04, 9.82], [0.78, 0.0, 9.83], [3.8, 10.92, 11.93], [1.64, 1.39, 11.95], [1.64, 4.07, 11.95], [4.01, 2.73, 11.99], [0.95, 2.74, 14.05], [3.16, 1.34, 14.09], [3.11, 4.1, 14.09], [0.78, 10.92, 14.14], [3.56, 0.0, 16.3], [1.72, 1.64, 16.15], [1.58, 4.19, 16.19], [4.07, 2.71, 16.25], [1.03, 2.6, 18.4], [3.37, 1.69, 18.8], [3.03, 4.17, 18.18], [0.94, 0.01, 17.96], [3.82, 5.46, 7.76], [1.63, 6.87, 7.76], [1.63, 9.51, 7.76], [3.99, 8.19, 7.43], [0.87, 8.19, 9.83], [3.15, 6.88, 9.82], [3.16, 9.5, 9.82], [0.78, 5.46, 9.83], [3.8, 5.46, 11.93], [1.64, 6.85, 11.95], [1.64, 9.53, 11.95], [4.01, 8.19, 11.99], [0.95, 8.18, 14.06], [3.11, 6.82, 14.1], [3.15, 9.57, 14.09], [0.74, 5.46, 14.03], [3.84, 5.46, 16.14], [1.58, 6.74, 16.2], [1.72, 9.28, 16.16], [4.06, 8.21, 16.26], [1.02, 8.33, 18.42], [3.02, 6.73, 18.18], [3.36, 9.19, 18.8], [0.6, 5.45, 18.46], [2.59, 1.8, 32.89], [0.14, 1.8, 32.74], [1.38, 3.62, 31.96], [3.79, 3.62, 31.62], [2.69, 1.8, 30.7], [0.37, 1.8, 30.43], [2.0, 3.62, 29.59], [4.48, 3.62, 29.3], [3.39, 1.8, 28.48], [1.01, 1.8, 28.05], [2.13, 3.62, 27.28], [4.39, 3.61, 26.99], [2.75, 1.8, 26.08], [0.26, 1.8, 25.79], [1.38, 3.62, 25.02], [3.75, 3.62, 24.59], [2.66, 1.8, 23.77], [0.39, 1.8, 23.48], [2.01, 3.61, 22.62], [4.46, 3.62, 22.38], [3.38, 1.79, 21.47], [1.01, 1.81, 21.06], [2.21, 3.6, 20.36], [4.47, 3.62, 20.13], [2.59, 5.43, 32.89], [0.14, 5.44, 32.74], [1.38, 7.26, 31.96], [3.79, 7.26, 31.62], [2.69, 5.44, 30.7], [0.37, 5.44, 30.43], [2.0, 7.26, 29.59], [4.48, 7.26, 29.3], [3.39, 5.44, 28.48], [1.01, 5.44, 28.05], [2.13, 7.26, 27.28], [4.39, 7.25, 26.99], [2.75, 5.44, 26.08], [0.26, 5.44, 25.79], [1.38, 7.26, 25.02], [3.75, 7.26, 24.59], [2.66, 5.44, 23.77], [0.39, 5.44, 23.5], [2.01, 7.26, 22.63], [4.46, 7.26, 22.38], [3.36, 5.44, 21.49], [1.0, 5.44, 21.1], [2.21, 7.28, 20.36], [4.47, 7.26, 20.13], [2.59, 9.07, 32.89], [0.14, 9.08, 32.74], [1.38, 10.9, 31.96], [3.79, 10.9, 31.62], [2.69, 9.08, 30.7], [0.37, 9.08, 30.43], [2.0, 10.9, 29.59], [4.48, 10.9, 29.3], [3.39, 9.08, 28.48], [1.01, 9.08, 28.05], [2.13, 10.9, 27.28], [4.39, 10.89, 26.99], [2.75, 9.08, 26.08], [0.26, 9.08, 25.79], [1.38, 10.9, 25.02], [3.75, 10.9, 24.6], [2.66, 9.08, 23.78], [0.39, 9.08, 23.49], [2.0, 10.9, 22.63], [4.46, 10.9, 22.39], [3.38, 9.09, 21.47], [1.01, 9.07, 21.07], [2.3, 10.9, 20.39], [4.56, 10.89, 20.13]], "relaxed_positions_A": [[3.82, 0.0, 7.76], [1.63, 1.41, 7.76], [1.63, 4.05, 7.76], [3.99, 2.73, 7.43], [0.87, 2.73, 9.83], [3.15, 1.42, 9.82], [3.16, 4.04, 9.82], [0.78, 0.0, 9.83], [3.8, 10.92, 11.93], [1.64, 1.39, 11.95], [1.64, 4.07, 11.95], [4.01, 2.73, 11.99], [0.96, 2.73, 14.06], [3.14, 1.34, 14.11], [3.1, 4.11, 14.1], [0.77, 10.92, 14.16], [3.54, -0.0, 16.37], [1.73, 1.67, 16.2], [1.58, 4.2, 16.22], [4.07, 2.72, 16.28], [0.98, 2.58, 18.45], [3.33, 1.7, 18.83], [2.99, 4.16, 18.22], [0.98, -0.0, 17.99], [3.82, 5.46, 7.76], [1.63, 6.87, 7.76], [1.63, 9.51, 7.76], [3.99, 8.19, 7.43], [0.87, 8.19, 9.83], [3.15, 6.88, 9.82], [3.16, 9.5, 9.82], [0.78, 5.46, 9.83], [3.8, 5.46, 11.93], [1.64, 6.85, 11.95], [1.64, 9.53, 11.95], [4.01, 8.19, 11.99], [0.95, 8.18, 14.06], [3.1, 6.81, 14.11], [3.14, 9.58, 14.11], [0.72, 5.46, 14.03], [3.84, 5.46, 16.18], [1.57, 6.71, 16.22], [1.72, 9.25, 16.2], [4.07, 8.19, 16.29], [0.97, 8.34, 18.46], [2.99, 6.74, 18.22], [3.32, 9.19, 18.84], [0.57, 5.45, 18.53], [2.6, 1.8, 32.98], [0.16, 1.8, 32.82], [1.4, 3.62, 32.04], [3.81, 3.62, 31.7], [2.71, 1.8, 30.78], [0.39, 1.8, 30.51], [2.01, 3.62, 29.67], [4.5, 3.62, 29.38], [3.41, 1.8, 28.56], [1.02, 1.8, 28.14], [2.15, 3.62, 27.36], [4.41, 3.62, 27.07], [2.77, 1.8, 26.16], [0.28, 1.8, 25.87], [1.42, 3.62, 25.08], [3.79, 3.62, 24.65], [2.67, 1.8, 23.84], [0.4, 1.8, 23.55], [2.03, 3.62, 22.68], [4.49, 3.63, 22.41], [3.38, 1.8, 21.51], [1.01, 1.81, 21.12], [2.19, 3.61, 20.4], [4.44, 3.62, 20.16], [2.6, 5.44, 32.98], [0.16, 5.44, 32.82], [1.4, 7.26, 32.04], [3.81, 7.26, 31.7], [2.71, 5.44, 30.78], [0.39, 5.44, 30.51], [2.01, 7.26, 29.67], [4.5, 7.26, 29.38], [3.41, 5.44, 28.56], [1.02, 5.44, 28.14], [2.15, 7.26, 27.36], [4.41, 7.26, 27.07], [2.77, 5.44, 26.16], [0.28, 5.44, 25.87], [1.42, 7.26, 25.08], [3.79, 7.26, 24.65], [2.67, 5.44, 23.84], [0.4, 5.44, 23.57], [2.03, 7.27, 22.68], [4.49, 7.26, 22.41], [3.35, 5.44, 21.53], [0.99, 5.44, 21.17], [2.19, 7.28, 20.4], [4.44, 7.27, 20.16], [2.6, 9.08, 32.98], [0.16, 9.08, 32.82], [1.4, 10.9, 32.04], [3.81, 10.9, 31.7], [2.71, 9.08, 30.78], [0.39, 9.08, 30.51], [2.01, 10.9, 29.67], [4.5, 10.9, 29.38], [3.41, 9.08, 28.56], [1.02, 9.08, 28.14], [2.15, 10.9, 27.36], [4.41, 10.9, 27.07], [2.77, 9.08, 26.16], [0.28, 9.08, 25.87], [1.41, 10.9, 25.08], [3.79, 10.9, 24.66], [2.67, 9.08, 23.84], [0.4, 9.08, 23.56], [2.02, 10.9, 22.69], [4.48, 10.9, 22.41], [3.38, 9.09, 21.52], [1.01, 9.08, 21.12], [2.29, 10.9, 20.44], [4.54, 10.9, 20.15]], "largest_force_eV_per_A": 0.017}, "notes_on_the_results": {"warnings": ["Co₂Si relaxed to a volume 6% under that of the measured structure from which it started."]}, "run_times": ["structure search with the learned potential PET-MAD and D3 (120 atoms): 156 s on 16 vCPUs (AMD EPYC).", "r²SCAN+rVV10 relaxation of a slab in our DFT code, 3 runs (48 to 120 atoms): 114 to 371 s each on 16 vCPUs (AMD EPYC, Intel Xeon).", "r²SCAN+rVV10 single point of a slab in our DFT code, 3 runs (48 to 120 atoms): 104 to 572 s each on 16 vCPUs (AMD EPYC)."]}